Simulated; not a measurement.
{"formula": "Mg5In", "space_group": "Cm", "property": "optical response and colour of a metal", "method": {"name": "r²SCAN", "program": "dft", "known_error": "In our tests on 21 metals, its reflectance near 633 nm missed the measured one by 4 percentage points in the median, but by 19 to 28 in copper, TiN and AuAl₂, and in an earlier test by 38 in VN."}, "notes": ["The spectrum is that of independent particles, without local fields or spin–orbit coupling. The free electrons' damping isn't calculated, but taken as 0.1 eV. The transitions between bands are smeared by 0.1 eV, and their lifetimes, which would smooth peaks and dips, are left out.", "A reflectance is a flat surface's at normal incidence, and the colour is that of its mirror reflection in daylight. They and ε are means over polarisations. The film is free-standing and has that mean ε, and the sunlight is AM1.5G. The sphere is far smaller than the wavelength, and a value for a range is a mean over photon energy.", "The lowest plasmon is taken as the first energy at which ε₁ rises through zero with an ε₂ under 2, or under 5 if that zero is sharp. The strongest peak of energy loss can lie far higher. Over 8 eV ε₁ often grazes zero, so the plasmon can be many eV wide, and another zero could have counted. Its energy hasn't been tested against measurement."], "caution": "The crystal's structure or ground state is in some doubt; see the notes after the results.", "structure": {"cell": {"a": 11.677, "b": 3.226, "c": 7.461, "beta": 105.22}, "sites": [["Mg", "2a", 0, 0, 0], ["Mg", "2a", 0.0525, 0, 0.6107], ["Mg", "2a", 0.3311, 0, 0.6665], ["Mg", "2a", 0.385, 0, 0.2743], ["Mg", "2a", 0.6631, 0, 0.3344], ["In", "2a", 0.7213, 0, 0.9445]], "relaxed_in": "r²SCAN", "starting_structure": "a calculated one from the Alexandria database"}, "values": {"unscreened_plasma_energy_of_free_electrons_eV": 6.78, "least_unscreened_plasma_energy_over_polarisations_eV": 6.33, "polarisation_of_plasmon_and_onset": "in the direction in which the crystal conducts best", "lowest_plasmon_eV": 11.14, "interband_onset_eV": null, "reflectance_percent": {"450 nm": 90, "550 nm": 89, "633 nm": 89, "650 nm": 89}, "permittivity_at_633_nm": {"ε1": -34, "ε2": 13}, "interband_ε2": {"0.5 eV": 148, "0.75 eV": 150, "1 eV": 73, "1.25 eV": 43, "1.5 eV": 27, "2 eV": 11, "3 eV": 3.1, "5 eV": 0.61}, "plasmonic_quality_−ε1/ε2_at_633_nm": 2.7, "colour_CIELAB": {"L*": 96, "a*": 0, "b*": 0, "C*": 0}, "sunlight_absorbed_by_an_opaque_piece_percent": 11, "daylight_through_a_10_nm_film_percent": 20, "width_of_hyperbolic_range_eV": 0.0, "absorption_of_a_small_sphere_in_water_um2_per_um3": {"400 to 700 nm": 4.7, "700 to 1350 nm": 1.2}, "mean_interband_ε2_from_800_to_2500_nm": 85}, "ground_state": {"method": "r²SCAN", "program": "dft", "energy_above_hull_meV_per_atom": 25, "magnetic_order": "none"}, "notes_on_the_results": {"notes": ["The free electrons' plasma energy is 6.78 eV (7.2 at 25° from a, 6.7 along b and 6.3 at 40° from c). The plasmon is given for light polarised in the direction in which the crystal conducts best. With the transitions between bands, the lowest plasmon lies at 11.14 eV, where that polarisation's ε₁ rises through zero and ε₂, with the free electrons' part, is 0.07.", "For light polarised in the direction in which the crystal conducts best, the ε₂ of the transitions between bands is already over 1 at 0.3 eV, the lowest energy that is looked at, so no onset is given. But it falls under 1 higher up. Counting only energies below 5 eV, it stays there longest from 4.27 eV, and that stretch lasts up to 19 eV, as far as is looked. A clear window, in which it stays under 1 just above the plasmon, is looked for only where the plasmon lies under 5 eV.", "The absorption of a small sphere of it in water has no strong, clear peak between 0.5 and 5 eV, but rises to 256 μm² per μm³ by 5 eV. The sphere's plasmon needs ε₁ near −3.5 and a small ε₂.", "The remaining notes are on the crystal's structure and ground state.", "Another structure of this formula, one from the Materials Project in space group P-62m, lies 7 meV per atom below the crystal."]}, "run_times": {"this_property": ["r²SCAN single point with independent-particle optics (6 atoms, 480 k-points, 240-point k-mesh for the optics, 72 bands, k·p interpolation between the k-points): 2.5 min on 4 vCPUs (Intel Xeon)."]}}